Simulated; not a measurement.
{"formula": "MnSb2O6", "space_group": "P321", "property": "relaxed structure and formation energy", "method": {"name": "r²SCAN+U (U = 1.7 eV on Mn)", "program": "dft", "known_error": "On oxides and halides with a U in our tests, it missed measured formation enthalpies by 0.03 eV per atom and volumes by 1% on average. Its competing phases and elements may have used one too. Put on one zero, their energies agreed within 0.13 meV per atom in nine of ten, but about one magnetic run in fifty ended in another state."}, "notes": ["A learned potential took the relaxation's first steps, and DFT finished it. No distortion of lower symmetry was looked for, except any that an order of spins or orbitals brings, so the crystal may be unstable against one.", "The values with spin–orbit coupling rest on a further run, with no atom moved and the spins started along c. All the others leave it out.", "The hull is built from a list of measured and predicted phases of these elements, in the same method. Most of those were relaxed by a learned potential and then loosely by DFT, which in a few left the potential's cell as it was.", "The energies of the metals with a U, and of O₂, F₂ and Cl₂, each have a shift that is fitted to measured formation enthalpies.", "A label such as Sb1 counts that element's sites, in the structure's order.", "The formation energy is relative to Mn's fitted energy, rhombohedral Sb and O₂'s fitted energy.", "In our tests on oxides of divalent Mn or Ni, the gap in r²SCAN with a U was mostly too narrow, by up to 1.8 eV.", "r²SCAN+U can choose the wrong magnetic order, or give one to a crystal that really has none."], "caution": "Some of these results are doubtful; see the notes after them.", "structure": {"cell": {"a": 8.84, "c": 4.737}, "sites": [["Mn", "3e", 0.3681, 0, 0], ["Sb", "1a", 0, 0, 0], ["Sb", "2d", "1/3", "2/3", 0.4934], ["Sb", "3f", 0.6954, 0, 0.5], ["O", "6g", 0.104, 0.2128, 0.2366], ["O", "6g", 0.1174, 0.589, 0.2711], ["O", "6g", 0.2206, 0.7752, 0.7184]], "relaxed_in": "r²SCAN+U (U = 1.7 eV on Mn)", "before_relaxation": {"source": "a measured one from the Crystallography Open Database", "space_group": "P321", "cell": {"a": 8.806, "c": 4.723}, "sites": [["Mn", "3e", 0.3684, 0, 0], ["Sb", "1a", 0, 0, 0], ["Sb", "2d", "1/3", "2/3", 0.493], ["Sb", "3f", 0.6957, 0, 0.5], ["O", "6g", 0.1045, 0.2123, 0.2384], ["O", "6g", 0.1183, 0.5908, 0.273], ["O", "6g", 0.2201, 0.7748, 0.7159]]}}, "values": {"formation_energy_eV_per_atom": -1.791, "energy_above_hull_meV_per_atom": 0, "band_gap_eV": 1.07, "gap_is_direct": true, "least_direct_gap_eV": 1.07, "density_g_per_cm3": 6.13, "volume_Å3_per_atom": 11.88, "magnetic_order": "ferrimagnetic", "kind_of_order_is_decided_in_this_method": false, "net_moment_μB_per_formula_unit": 1.67, "formation_energy_with_spin_orbit_eV_per_atom": -1.782, "band_gap_with_spin_orbit_eV": 1.08, "dimensions_of_bonding": 3, "is_polar": false, "nearest_neighbours_Å": {"Sb–O": 1.98, "Mn–O": 2.12}, "neighbours": {"Mn": "6 O (2 at 2.12, 2 at 2.20 and 2 at 2.29 Å) [MnO₆ octahedron, angles 74 to 98°]", "Sb1, Sb2 and Sb3": "6 O at 1.98 to 2.03 Å [SbO₆ octahedron, angles 79 to 99°]", "O1": "2 Sb at 1.98 Å (130° apart) and 1 Mn at 2.29 Å", "O2 and O3": "2 Sb at 1.98 to 2.03 Å and 1 Mn at 2.12 to 2.20 Å"}, "shortest_distances_of_other_pairs_Å": {"Sb–Sb": 3.08, "Mn–Sb": 3.25}, "lowest_mixture_of_other_formulas": [{"formula": "MnSbO4", "space_group": "Cmmm", "share_of_atoms": 0.667, "formation_energy_eV_per_atom": -1.83, "structure_is_by_analogy": true}, {"formula": "SbO2", "space_group": "C2/c", "share_of_atoms": 0.333, "formation_energy_eV_per_atom": -1.597, "structure_is_from": "the Materials Project"}], "energy_above_that_mixture_meV_per_atom": -39}, "measured": ["Measured at an unlisted temperature: a = 8.806 Å and c = 4.723 Å (Vincent et al., Materials Research Bulletin 22, 1369, 1987; COD 1530956). The relaxed volume is 1.1% larger. In the measured cell, the relaxed fractional coordinates put every atom within 0.02 Å of its measured place.", "The measured magnetic order is antiferromagnetic, in a cycloid with k = (0, 0, 0.182), at 2 K, by neutron diffraction, on a single crystal (Chan et al., arXiv:2207.10977, 2022).", "The measured ordered moment of its Mn atoms is 4.6 μB, at 2.6 K, by neutron diffraction, on a powder (quoted by Chan et al., arXiv:2304.05732, 2023).", "The measured Néel temperature is 11.9 K, by neutron diffraction, on a powder (Chan et al., arXiv:2207.10977, 2022).", "The measured Weiss temperature is −19.6 K, from the magnetic susceptibility, on a powder (quoted by Chan et al., arXiv:2304.05732, 2023).", "A real order can be non-collinear, or repeat over a longer distance than any of the few arrangements that are calculated.", "An ordered moment that is measured by neutrons includes the orbital part, and in an antiferromagnet is lowered by zero-point fluctuations of the spins, while a calculated one is the spin within a sphere.", "Measured on Mn(SbO3)2 (P321): band gap 1.78 eV (nanostructure, photoacoustic spectroscopy).", "Measured: saturation moment per atom 0.5444 μB (trigonal chiral layered, powder, in a saturating field, 2.4 K, pulsed-field magnetisation).", "Measured: volume 11.75 Å³/atom (diffraction).", "Measured: volume 11.73 Å³/atom (diffraction)."], "notes_on_the_results": {"notes": ["Another structure of this formula, one from the Materials Project in space group P4_2/mnm, lies 9 meV per atom above the crystal.", "The relaxed crystal is itself among the listed phases, one from the Materials Project, and the Materials Project or the COD lists a sample in its space group.", "The magnetic order is undecided, since the lowest states are too close to rank with confidence.", "The gap depends on the order: in r²SCAN+U and on the same k-points, another state, with opposed spins and no net moment, has a gap that is 0.20 eV wider.", "Occupations of the d shells' natural orbitals, out of 1 for each spin, with U = 1.7 eV on Mn: Mn, majority 1.00 × 3, 0.99 × 2 and minority 0.08 × 2, 0.03, 0.02 × 2.", "The band gap is direct, at Γ. Both edges of the gap belong to the majority spin."]}, "run_times": {"relaxation_and_ground_state": ["The learned potential PET-OMat, first guess at the structure, which DFT may not use (27 atoms): 8 s on 4 vCPUs (AMD EPYC).", "r²SCAN+U single point (27 atoms, 36 k-points, spin-polarised): 40 s on 4 vCPUs (AMD EPYC).", "r²SCAN+U single point, 12 runs (spin-polarised): from 11 s (27 atoms, 72 k-points, light settings) to 53 s (54 atoms, 36 k-points, light settings) on 16 vCPUs (AMD EPYC), summing to 5.9 min.", "r²SCAN+U relaxation (27 atoms, 72 k-points, spin-polarised, 6 steps): 30 s on 16 vCPUs (AMD EPYC).", "r²SCAN+U single point with band energies, 3 runs (27 atoms, spin-polarised): from 23 s (36 k-points, bands at 11 k-points) to 84 s (144 k-points, bands at 111 k-points) on 16 vCPUs (AMD EPYC), summing to 2.6 min.", "r²SCAN+U+SOC single point with band energies (27 atoms, 36 k-points, bands at 11 k-points): 4.5 min on 16 vCPUs (AMD EPYC).", "Together these used 3.7 vCPU-hours."]}}